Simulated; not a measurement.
{"material": "amorphous SiO₂/largely crystalline HfO₂ with an oxide layer of 50% Ca and 50% U", "family": "dipole layers between amorphous silica and largely crystalline hafnia", "design": {"dopant": "U", "codopant": "Ca", "share": 50}, "added_cations_1e14_per_cm2": {"Ca": 3.63, "U": 3.63}, "method": "Learned potentials made this structure. NEP89 quenched the two films, and PET-MAD relaxed them, and then, with every mass set to 25 u, melted the middle of the stack at 5000 K, held it at 3200 K for 4.5 ps, cooled it to 1400 K in 9 ps and then to 100 K, and relaxed it. r²SCAN at 500 eV (PAW, Γ point, dipole correction) then relaxed it for up to 12 steps, towards 0.12 eV/Å. Atoms tagged 0 stayed where the potentials put them, and those tagged 2 moved as one body. The undoped stacks' and crystalline oxides' values were calculated beforehand in the DFT code, with the same PAW files. A threshold shift is the vacuum step of a blank, which is the same stack with a layer of HfO₂, less this stack's.", "check_against_measurements": "This method missed its check: for six elements, differences between mean shifts were 0.32 V off, where 0.25 was allowed and predicting no change gives 0.44. That supports a large change's direction, and not its size. The other quantities are unchecked. No measured shift was compared for Ca. No measured shift was compared for U.", "limits": "There is no silicon channel, gate metal or fixed charge, and the layer was put at the interface by hand. The potentials have no explicit long-range electrostatics. PET-MAD's energies favour large dipoles more than r²SCAN's do, so it probably exaggerates differences between layers. The slab's free faces can set its gap. The melt's height is fixed by an assumed volume for each oxide, which the added thickness mostly repeats.", "note": "This is one small glass. Its step scatters from glass to glass by 0.6 to 1.2 V, depending on the layer, so only the mean of many is a prediction. A state's shares are as the DFT code divides it among the atoms, and another division would give other shares.", "zero_of_the_shifts": "The blank only adds HfO₂ to HfO₂, which should shift nothing, yet its vacuum step lies 0.26 ± 0.05 V from that of the stack with no layer, for an unknown cause. So the zero of these shifts is unsure by about that much, and those from the blank were mostly more negative than the measured ones.", "threshold_shift_of_all_cells_V": {"mean": -0.321, "standard_error": 0.074, "cells": 124, "mean_from_the_stack_with_no_layer": -0.041}, "r2SCAN": {"vacuum_step_hafnia_less_silica_eV": -0.99, "slab_gap_eV": 1.414, "highest_filled_state_shares": {"O": 0.95, "Si": 0.0, "Hf": 0.04, "U": 0.0, "Ca": 0.0}, "lowest_empty_state_shares": {"O": 0.1, "Si": 0.0, "Hf": 0.0, "U": 0.89, "Ca": 0.0}, "threshold_shift_V": -0.67, "largest_force_left_eV_per_angstrom": 0.114, "dopants": {"Ca": {"effective_coordination_number": 4.82, "oxygen_bond_angstrom": 2.342, "share_of_its_oxygens_on_Si": 0.25, "share_of_its_oxygens_on_Hf": 0.65}, "U": {"effective_coordination_number": 4.74, "oxygen_bond_angstrom": 2.031, "share_of_its_oxygens_on_Si": 0.14, "share_of_its_oxygens_on_Hf": 0.71}}, "Si_O_Si_bridges": 43, "oxygens_on_one_Si": 10, "O_O_bonds": 0}, "structure_from_the_learned_potentials": {"cell_angstrom": [10.5, 10.5, 30.0], "elements": "O O O O O O Si O O O O Si O Si O O O O O O Si Si O O O Si O O Si Si O O Si O O O Si Si O O O Si O Si O Si O O O O O Si Si Si O O Si Si O Si O Si O Si O O O Si O O O Si O Hf Hf O O Hf O Hf Hf O O Hf O O Hf O O O O O Hf Hf Hf O O O O O O Hf O Hf O O O Hf O Hf O Hf Hf Hf O O Hf O O O O O O Hf O O O O O O O O Hf O O O Hf Hf O O Hf Hf O O U O O U O O O O O O U O O O O Ca O U O Ca O Ca Ca O", "tags": "011100101001001010101011100101000010110010110100011001110010010011011101122211221122222221111111222122221222111221111121211112221121122121222111111111111111111111111111", "positions_angstrom": [[5.513, 0.102, 5.761], [9.715, 0.72, 10.104], [3.824, 6.836, 15.323], [1.571, 8.301, 14.156], [1.048, 9.253, 6.525], [4.401, 6.578, 8.649], [4.3, 3.599, 9.878], [0.268, 1.223, 5.72], [8.099, 0.52, 12.174], [9.171, 1.807, 7.706], [7.974, 6.078, 5.592], [3.023, 5.059, 11.998], [6.774, 4.021, 6.57], [9.333, 6.546, 8.334], [9.324, 8.924, 11.168], [2.059, 8.61, 8.838], [8.16, 6.841, 12.253], [5.366, 3.629, 8.652], [9.455, 6.608, 9.935], [2.837, 3.448, 9.212], [5.171, 7.629, 9.568], [8.251, 4.642, 6.37], [4.232, 4.889, 10.876], [6.307, 6.999, 10.506], [9.981, 2.453, 14.932], [6.03, 10.327, 8.775], [4.247, 4.987, 6.607], [6.326, 0.138, 10.313], [10.263, 1.562, 8.858], [2.694, 9.034, 10.269], [8.074, 7.434, 7.779], [4.642, 2.486, 6.353], [9.298, 1.867, 6.086], [9.106, 3.44, 5.648], [5.655, 8.982, 17.027], [2.879, 0.58, 6.26], [6.633, 10.396, 11.873], [9.438, 7.321, 11.395], [4.71, 0.629, 8.234], [7.489, 8.835, 5.665], [5.746, 6.464, 13.132], [4.408, 0.924, 6.644], [0.052, 0.316, 12.721], [3.096, 1.355, 11.322], [7.22, 0.104, 7.722], [9.991, 3.927, 15.646], [5.75, 8.758, 8.538], [9.016, 5.047, 7.76], [2.831, 7.26, 6.704], [1.673, 2.04, 11.053], [3.144, 0.067, 10.374], [1.318, 0.357, 6.64], [1.547, 7.996, 7.431], [1.513, 3.374, 10.168], [2.784, 6.584, 12.468], [1.641, 4.601, 11.225], [7.268, 7.373, 6.345], [4.265, 6.544, 7.027], [5.732, 0.834, 12.851], [5.257, 3.793, 7.039], [1.049, 0.831, 8.177], [1.577, 7.647, 12.695], [5.643, 7.14, 6.385], [7.098, 10.354, 6.11], [4.372, 2.302, 10.887], [1.724, 8.77, 11.516], [0.276, 7.023, 7.713], [9.57, 10.491, 11.552], [0.182, 6.905, 12.323], [0.18, 3.098, 9.321], [8.124, 0.929, 5.448], [6.625, 7.267, 12.08], [0.716, 7.145, 18.612], [0.471, 1.825, 24.121], [0.471, 7.08, 24.12], [5.724, 2.978, 24.543], [0.513, 9.671, 18.996], [7.808, 5.554, 16.972], [9.225, 8.229, 24.544], [9.222, 9.665, 23.016], [3.945, 0.797, 20.379], [9.139, 3.843, 17.115], [2.216, 8.227, 24.546], [7.471, 7.081, 24.125], [7.471, 0.576, 22.535], [3.97, 0.575, 22.533], [2.221, 4.414, 23.023], [5.722, 8.229, 24.552], [9.222, 5.787, 24.493], [3.957, 9.814, 19.011], [9.19, 9.512, 17.047], [2.24, 4.698, 20.867], [4.879, 5.39, 14.494], [2.281, 8.564, 19.135], [7.454, 0.595, 20.465], [5.748, 7.141, 20.62], [7.475, 3.302, 22.728], [3.971, 5.827, 22.538], [0.474, 5.818, 22.54], [9.153, 4.718, 20.851], [0.473, 3.292, 22.731], [3.971, 7.078, 24.124], [5.718, 0.538, 24.49], [2.22, 9.663, 23.014], [5.759, 1.906, 20.791], [0.471, 8.542, 22.721], [2.224, 5.785, 24.494], [5.723, 4.418, 23.019], [6.453, 8.877, 12.34], [5.609, 8.549, 19.107], [0.408, 4.466, 18.989], [5.721, 9.666, 23.02], [9.225, 4.416, 23.022], [7.397, 5.989, 20.386], [5.745, 9.864, 20.849], [9.213, 7.2, 20.214], [3.972, 8.671, 16.05], [9.195, 9.955, 20.879], [2.219, 2.974, 24.551], [0.835, 4.709, 15.823], [3.972, 3.301, 22.734], [6.145, 5.347, 16.022], [9.223, 1.962, 20.733], [3.961, 5.946, 20.361], [4.204, 4.577, 18.919], [9.22, 0.535, 24.488], [3.972, 8.549, 22.735], [0.471, 0.568, 22.536], [5.811, 4.625, 20.898], [4.3, 1.964, 18.702], [7.47, 5.828, 22.54], [2.21, 9.855, 20.889], [0.524, 0.628, 20.405], [9.222, 2.977, 24.548], [5.719, 5.787, 24.492], [3.08, 1.143, 12.924], [7.472, 1.832, 24.117], [0.623, 5.93, 20.385], [7.47, 8.549, 22.733], [2.22, 0.533, 24.487], [3.97, 1.828, 24.119], [5.694, 3.239, 19.307], [3.976, 7.303, 18.771], [2.243, 7.168, 20.635], [9.292, 8.365, 18.538], [3.949, 10.447, 15.072], [0.179, 1.84, 18.644], [9.309, 3.192, 19.14], [5.996, 3.451, 13.81], [7.397, 4.559, 18.823], [7.45, 1.911, 18.758], [4.071, 8.245, 10.556], [3.977, 2.767, 15.661], [2.189, 1.814, 20.392], [4.684, 1.807, 14.283], [7.196, 1.586, 15.152], [7.261, 7.049, 18.497], [8.644, 4.597, 14.93], [9.253, 6.894, 16.826], [1.462, 0.089, 14.252], [3.5, 4.296, 13.345], [8.084, 2.662, 13.804], [8.699, 3.399, 12.304], [2.372, 3.254, 18.681], [2.302, 8.708, 17.013], [7.226, 0.198, 17.003], [1.047, 6.9, 16.113], [7.426, 9.666, 18.971]]}, "structure_after_r2SCAN": {"cell_angstrom": [10.5, 10.5, 30.0], "elements": "O O O O O O Si O O O O Si O Si O O O O O O Si Si O O O Si O O Si Si O O Si O O O Si Si O O O Si O Si O Si O O O O O Si Si Si O O Si Si O Si O Si O Si O O O Si O O O Si O Hf Hf O O Hf O Hf Hf O O Hf O O Hf O O O O O Hf Hf Hf O O O O O O Hf O Hf O O O Hf O Hf O Hf Hf Hf O O Hf O O O O O O Hf O O O O O O O O Hf O O O Hf Hf O O Hf Hf O O U O O U O O O O O O U O O O O Ca O U O Ca O Ca Ca O", "tags": "011100101001001010101011100101000010110010110100011001110010010011011101122211221122222221111111222122221222111221111121211112221121122121222111111111111111111111111111", "positions_angstrom": [[5.513, 0.102, 5.761], [9.724, 0.656, 10.072], [4.073, 6.722, 15.232], [1.734, 8.342, 14.125], [1.048, 9.253, 6.525], [4.401, 6.578, 8.649], [4.308, 3.59, 9.875], [0.268, 1.223, 5.72], [8.056, 0.414, 12.092], [9.171, 1.807, 7.706], [7.974, 6.078, 5.592], [3.107, 5.038, 12.0], [6.774, 4.021, 6.57], [9.333, 6.546, 8.334], [9.373, 8.855, 11.193], [2.059, 8.61, 8.838], [8.238, 6.691, 12.212], [5.366, 3.629, 8.652], [9.518, 6.575, 9.931], [2.837, 3.448, 9.212], [5.195, 7.613, 9.558], [8.251, 4.642, 6.37], [4.269, 4.898, 10.838], [6.348, 6.929, 10.442], [10.465, 2.127, 14.865], [6.03, 10.327, 8.775], [4.247, 4.987, 6.607], [6.313, 0.065, 10.317], [10.263, 1.562, 8.858], [2.73, 9.035, 10.255], [8.074, 7.434, 7.779], [4.642, 2.486, 6.353], [9.298, 1.867, 6.086], [9.106, 3.44, 5.648], [6.011, 8.681, 16.805], [2.879, 0.58, 6.26], [6.618, 10.207, 11.844], [9.511, 7.247, 11.405], [4.71, 0.629, 8.234], [7.489, 8.835, 5.665], [5.83, 6.228, 13.04], [4.408, 0.924, 6.644], [-0.117, 0.408, 12.754], [3.142, 1.347, 11.366], [7.22, 0.104, 7.722], [10.431, 3.645, 15.474], [5.75, 8.758, 8.538], [9.016, 5.047, 7.76], [2.831, 7.26, 6.704], [1.707, 2.01, 11.085], [3.183, 0.064, 10.403], [1.318, 0.357, 6.64], [1.547, 7.996, 7.431], [1.537, 3.348, 10.204], [2.843, 6.563, 12.462], [1.701, 4.564, 11.273], [7.268, 7.373, 6.345], [4.265, 6.544, 7.027], [5.662, 0.521, 12.833], [5.257, 3.793, 7.039], [1.049, 0.831, 8.177], [1.662, 7.65, 12.681], [5.643, 7.14, 6.385], [7.098, 10.354, 6.11], [4.399, 2.306, 10.905], [1.742, 8.77, 11.494], [0.276, 7.023, 7.713], [9.549, 10.43, 11.502], [0.254, 6.898, 12.36], [0.19, 3.07, 9.372], [8.124, 0.929, 5.448], [6.694, 7.08, 12.024], [1.153, 6.808, 18.454], [0.936, 1.376, 23.929], [0.937, 6.631, 23.927], [6.189, 2.529, 24.351], [0.96, 9.322, 18.804], [8.223, 5.28, 16.816], [9.69, 7.78, 24.352], [9.687, 9.216, 22.823], [4.421, 0.401, 20.206], [9.589, 3.588, 16.941], [2.681, 7.778, 24.353], [7.936, 6.632, 23.932], [7.936, 0.127, 22.343], [4.436, 0.126, 22.341], [2.687, 3.965, 22.83], [6.187, 7.78, 24.36], [9.687, 5.338, 24.301], [4.416, 9.438, 18.834], [9.638, 9.212, 16.912], [2.7, 4.28, 20.654], [5.066, 5.195, 14.523], [2.737, 8.19, 19.004], [7.91, 0.196, 20.275], [6.206, 6.749, 20.441], [7.94, 2.853, 22.536], [4.436, 5.378, 22.345], [0.94, 5.369, 22.348], [9.602, 4.258, 20.644], [0.938, 2.844, 22.538], [4.436, 6.629, 23.932], [6.184, 0.089, 24.297], [2.685, 9.214, 22.822], [6.234, 1.503, 20.606], [0.936, 8.093, 22.529], [2.689, 5.336, 24.302], [6.188, 3.969, 22.826], [6.54, 8.69, 12.329], [6.052, 8.154, 18.917], [0.861, 4.101, 18.795], [6.186, 9.217, 22.828], [9.69, 3.967, 22.83], [7.846, 5.607, 20.226], [6.215, 9.448, 20.654], [9.661, 6.755, 20.051], [4.299, 8.608, 15.868], [9.641, 9.506, 20.642], [2.684, 2.526, 24.359], [1.244, 4.487, 15.586], [4.437, 2.852, 22.541], [6.592, 5.202, 15.804], [9.688, 1.535, 20.527], [4.414, 5.544, 20.19], [4.688, 4.203, 18.734], [9.685, 0.086, 24.296], [4.437, 8.1, 22.543], [0.936, 0.12, 22.344], [6.274, 4.21, 20.714], [4.771, 1.578, 18.526], [7.935, 5.379, 22.348], [2.659, 9.452, 20.702], [0.984, 0.255, 20.229], [9.687, 2.528, 24.356], [6.185, 5.338, 24.3], [3.144, 1.147, 12.976], [7.937, 1.383, 23.925], [1.074, 5.553, 20.209], [7.936, 8.1, 22.541], [2.685, 0.084, 24.294], [4.436, 1.379, 23.926], [6.163, 2.851, 19.127], [4.407, 6.922, 18.631], [2.685, 6.764, 20.486], [9.743, 8.039, 18.398], [4.263, 10.604, 15.204], [0.65, 1.506, 18.461], [9.756, 2.837, 18.949], [6.308, 3.132, 13.531], [7.839, 4.21, 18.626], [7.922, 1.549, 18.561], [4.105, 8.241, 10.558], [4.51, 3.078, 15.522], [2.656, 1.405, 20.226], [4.939, 1.796, 14.204], [7.56, 1.334, 14.95], [7.699, 6.718, 18.325], [9.059, 4.218, 14.716], [9.682, 6.61, 16.686], [1.431, 0.2, 14.235], [3.656, 4.232, 13.293], [8.52, 2.325, 13.616], [9.136, 3.108, 12.159], [2.84, 2.888, 18.568], [2.728, 8.471, 16.913], [7.648, -0.148, 16.776], [1.495, 6.672, 15.959], [7.847, 9.311, 18.743]]}, "run_times": ["melt and quench of 2 cells with the learned potential PET-MAD, 64 runs (168 atoms): 3,967 to 7,503 s each on 4 vCPUs (AMD EPYC).", "r²SCAN relaxation, 128 runs (168 atoms): 435 to 2,648 s each on 16 vCPUs (AMD EPYC, Intel Xeon).", "HSE06 single point, 4 runs (168 atoms): 721 to 2,052 s each on 16 vCPUs (AMD EPYC, Intel Xeon)."]}